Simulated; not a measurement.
{"formula": "Li3CrF6", "space_group": "Pna2_1", "property": "altermagnetism and spin splitting", "method": {"name": "r²SCAN+U (U = 1 eV on Cr)", "program": "dft", "known_error": "Its classing of a given order agreed with a second analysis for all 137 antiferromagnets in our tests, and r²SCAN overstated the largest splitting by 40% in the one metal that we set against photoemission (Yang et al., arXiv:2405.12575)."}, "notes": ["These values belong to the calculated collinear order, which may well not be the real one, and another order would have others.", "The remaining notes are on the crystal's structure and ground state.", "In our tests on five chlorides and bromides, the gap in r²SCAN with a U was up to 1.5 eV too narrow. We have tested no fluoride, whose gap may be several eV too narrow.", "r²SCAN+U can choose the wrong magnetic order, or give one to a crystal that really has none."], "caution": "Some of these results are doubtful; see the notes after them.", "values": {"is_altermagnet": true, "largest_spin_moment_within_a_sphere_μB": 2.4, "wave_type": "d", "mean_splitting_in_the_top_1_eV_of_filled_states_eV": 0.003, "mean_splitting_in_the_bottom_1_eV_of_empty_states_eV": 0.003, "largest_splitting_in_those_filled_states_eV": 0.019, "is_clearly_below_other_sorts_of_order": false, "best_other_order_less_best_altermagnet_meV_per_magnetic_atom": 0.0}, "structure": {"cell": {"a": 9.502, "b": 8.375, "c": 4.971}, "sites": [["Li", "4a", 0.1018, 0.0522, 0], ["Li", "4a", 0.1257, 0.6399, 0.4914], ["Li", "4a", 0.1489, 0.4492, 0.9971], ["Cr", "4a", 0.1286, 0.2606, 0.4977], ["F", "4a", 0.01, 0.4166, 0.6735], ["F", "4a", 0.0221, 0.256, 0.1716], ["F", "4a", 0.0229, 0.0923, 0.6529], ["F", "4a", 0.2299, 0.4398, 0.3516], ["F", "4a", 0.2395, 0.2666, 0.817], ["F", "4a", 0.249, 0.1111, 0.317]], "relaxed_in": "r²SCAN+U (U = 1 eV on Cr)", "starting_structure": "a calculated one from the Materials Cloud three-dimensional crystals database, as copied in the data set Massive Atomic Diversity"}, "ground_state": {"method": "r²SCAN+U", "program": "dft", "energy_above_hull_meV_per_atom": 0, "magnetic_order": "antiferromagnetic", "kind_of_order_is_decided_in_this_method": false}, "notes_on_the_results": {"notes": ["In the calculated order, spins are parallel out to 4.97 Å, and opposed in all of the Cr–Cr pairs at 5.31 Å and in all at 5.39 Å. The real crystal's pattern can be another.", "It is an altermagnet, of d-wave type. No translation or inversion takes one spin's atoms to the other's, but a twofold screw rotation does. So the two spins' bands are split, with a sign that changes across two surfaces through Γ. Of the orders that were searched, the best that isn't an altermagnet lies within 0.5 meV per Cr of it, which is too close to rank. That compares the best order of each sort on the structure and k-points of the search's rougher runs, and so leaves out what each gains by relaxing. An order that alternates from cell to cell is no altermagnet. For each of the 7 distinct ways to double the cell, the one that is most like this order was also run, with no atom moved from this order's own relaxed structure. The lowest of those, which alternates across the (100) planes, lies within 0.5 meV per Cr of it, which is too close to rank. The energy that is given for the best other order counts the lowest of the doubled cells too.", "The splittings leave out spin–orbit coupling, and are between each band and the same band of the other spin at its k-point. A mean splitting is over a mesh of 251 k-points that is skewed to keep off the planes where symmetry allows no splitting. The largest splitting found in the top 1 eV of the filled states is 0.019 eV, between −0.07 and −0.05 eV from the valence top, at a point near k = (0.42, 0.39, 0.23). Bands are paired in order of energy, which understates a splitting where they cross. Here k is in the reciprocal axes of the conventional cell.", "The remaining notes are on the crystal's structure and ground state.", "The magnetic order is undecided, since the lowest states are too close to rank with confidence."]}, "run_times": {"this_property": ["r²SCAN+U single point with band energies (40 atoms, 108 k-points, bands at 125 k-points, spin-polarised): 2.0 min on 16 vCPUs (AMD EPYC).", "r²SCAN+U single point, 8 runs (spin-polarised): from 37 s (40 atoms, 64 k-points) to 82 s (80 atoms, 32 k-points) on 16 vCPUs (AMD EPYC), summing to 7.5 min.", "Together these used 2.5 vCPU-hours."]}}